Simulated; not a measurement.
{"formula": "CaHf4Pd5", "space_group": "P4/mmm", "property": "orbital make-up of the electronic states", "method": {"name": "r²SCAN, with Löwdin's projections of the states", "program": "our DFT code", "known_error": "In our tests on 61 crystals, our DFT code and VASP agreed within 0.05 eV on a centre and 1 point on a share nine times in ten, but another choice of orbitals often changes a share by 10 to 60% of itself, and typically moves a centre by 0.1 eV, or by 0.3 for an early metal's d and 0.7 for a metal's p."}, "notes": ["Our DFT code projects the states on free atoms' orbitals, made orthogonal by Löwdin's method, and our own script averages over energy, so counts and shares are approximate.", "A shell's centre is the mean energy of the middle 80% of its filled states, over all its element's atoms, and its marks are the means around their 10% and 90% points. Its count includes its share of the bonds, so a formally empty shell has one too.", "Energies are from the Fermi level, and states are counted down to −12 eV, or −17 for Hf 5d. A shell may have gaps between its marks, so its centre is a mean and needn't be a level. Weight in a distant band can pull a mark far out, and the centre too.", "Densities of states are of both spins, and are converged to about 5%, except beside narrow peaks and in dips. Those at the Fermi level are averaged over about 0.1 eV, so beside a steep edge they take in its tail.", "The rest of the states lies in shells that aren't named, such as most elements' outer s, or in no orbital, as between the atoms. Most metals' empty p shells aren't projected on, so their neighbours' counts and shares take in part of that weight.", "The empty d shell of Ca is projected on for the shares, and not for the counts.", "The d shell of Ca is wide enough to take in part of the neighbours' states, so its weight at the Fermi level can be too high.", "These states are calculated without spin–orbit coupling, which would split Hf 5d."], "structure": {"cell": {"a": 3.36, "c": 16.855}, "sites": [["Ca", "1a", 0, 0, 0], ["Hf", "2g", 0, 0, 0.21], ["Hf", "2g", 0, 0, 0.4051], ["Pd", "1d", 0.5, 0.5, 0.5], ["Pd", "2h", 0.5, 0.5, 0.1293], ["Pd", "2h", 0.5, 0.5, 0.3102]], "relaxed_in": "r²SCAN", "starting_structure": "a calculated one from the Alexandria database"}, "values": {"filled_shells": {"Hf 5d": {"electrons_per_atom": 2.9, "centre_eV": -2.81, "lower_mark_eV": -5.2, "upper_mark_eV": -0.3}, "Pd 4d": {"electrons_per_atom": 9.2, "centre_eV": -3.92, "lower_mark_eV": -5.0, "upper_mark_eV": -2.5}}, "states_at_the_fermi_level_per_eV_per_atom": 0.78, "mean_states_per_eV_per_atom_in_ranges_from_the_fermi_level": {"−1.5 to 0 eV": 0.57, "−0.3 to 0 eV": 0.76, "0 to 0.3 eV": 0.81, "0 to 1.5 eV": 0.87}, "shares_at_the_fermi_level_percent": {"Hf 5d": 58, "Pd 4d": 17, "Ca 3d": 5, "the rest": 19}, "states_at_the_fermi_level_per_eV_per_atom_of_its_element": {"Ca 3d": 0.42, "Hf 5d": 1.13, "Pd 4d": 0.27}}, "ground_state": {"method": "r²SCAN", "program": "our DFT code", "energy_above_hull_meV_per_atom": 53, "magnetic_order": "none"}, "notes_on_the_results": {"notes": ["Within 1.5 eV of the Fermi level the density of states, per eV and atom and averaged over about 0.1 eV, is highest (1.25) at +0.55 eV. Within 1.5 eV of the Fermi level it is lowest (0.41) at −1.45 eV."]}, "run_times": {"this_property": ["Our DFT code, r²SCAN single point with density of states, 2 runs (10 atoms, 363 k-points, 1,600-point k-mesh for the density of states): 34 to 43 s each on 16 vCPUs (Intel Xeon).", "Of these, the runs added for the analysis of the shells (methods run: r²SCAN) used 11 vCPU-minutes.", "Of these, the runs added for the analysis of the Fermi level (methods run: r²SCAN) used 9.1 vCPU-minutes.", "A calculation may also rest on runs that weren't added for it."]}}